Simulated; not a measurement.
{"formula": "Cu2BeSiTe4", "space_group": "I-42m", "property": "shifts of the vibrations at Γ with pressure", "method": {"name": "harmonic modes at Γ, from force constants by displacements in r²SCAN+rVV10, in cells with 1% less and more volume, with the shape and atoms relaxed", "program": "The DFT code, with our own scripts for the modes and their slopes", "known_error": "In our tests on 14 insulators without moments, half of 62 measured slopes, all under 10 cm⁻¹ per GPa, were met within 0.4, and nine in ten within 1.1."}, "notes": ["A Grüneisen parameter is −d ln ν/d ln V, and a slope is that times the frequency over the bulk modulus, both at zero pressure and 0 K.", "In our tests, two codes' Grüneisen parameters differed by up to 0.15 for lines above 170 cm⁻¹, and mostly by up to 0.4 for those from 90 to 150, and none under 90 was compared. For a line near 90 cm⁻¹ that pressure softens fast, they were −5.9 and −4.4.", "Polar modes are taken at their transverse frequencies.", "The values leave out spin–orbit coupling.", "The remaining notes are on the crystal's structure and ground state.", "The ground state's two gaps alone don't show whether spin–orbit coupling has inverted the bands.", "r²SCAN+rVV10 puts Cu's and Ag's filled d levels too high, so such a compound's gap is typically 0.6 to 1.1 eV too narrow, and can close.", "With spin–orbit coupling a gap in r²SCAN+rVV10 is usually too narrow, unless the bands are inverted, so it needn't be nearer the real one than the gap without."], "structure": {"cell": {"a": 5.786, "c": 11.838}, "sites": [["Cu", "4d", 0, 0.5, 0.25], ["Be", "2a", 0, 0, 0], ["Si", "2b", 0, 0, 0.5], ["Te", "8i", 0.244, 0.244, 0.1245]], "relaxed_in": "r²SCAN+rVV10", "starting_structure": "a calculated one, made by putting other elements into a structure from the Materials Project or the Crystallography Open Database and relaxing it with the learned potential PET-OMat"}, "values": {"highest_mode_slope_cm-1_per_GPa": 11.2, "highest_mode_gruneisen_parameter": 1.48, "least_gruneisen_parameter_of_modes_from_50_cm-1": -1.0, "modes": [{"frequency_cm-1": 67, "symmetry": "E", "allowed_in": "Raman and infrared", "gruneisen_parameter": -1.0, "slope_cm-1_per_GPa": -1.1, "kinetic_energy_and_motion": "Te 72%, Cu 21%"}, {"frequency_cm-1": 78, "symmetry": "B1", "allowed_in": "Raman", "gruneisen_parameter": 0.6, "slope_cm-1_per_GPa": 0.7, "kinetic_energy_and_motion": "Cu 54%, Te 46%"}, {"frequency_cm-1": 92, "symmetry": "E", "allowed_in": "Raman and infrared", "gruneisen_parameter": 0.0, "slope_cm-1_per_GPa": 0.0, "kinetic_energy_and_motion": "Te 66%, Cu 31%"}, {"frequency_cm-1": 109, "symmetry": "B2", "allowed_in": "Raman and infrared", "gruneisen_parameter": 0.1, "slope_cm-1_per_GPa": 0.2, "kinetic_energy_and_motion": "Te 90%"}, {"frequency_cm-1": 135, "symmetry": "A1", "allowed_in": "Raman", "gruneisen_parameter": 1.4, "slope_cm-1_per_GPa": 3.0, "kinetic_energy_and_motion": "Te 100%"}, {"frequency_cm-1": 148, "symmetry": "A2", "allowed_in": "neither Raman nor infrared", "gruneisen_parameter": 1.5, "slope_cm-1_per_GPa": 3.5, "kinetic_energy_and_motion": "Te 100%"}, {"frequency_cm-1": 156, "symmetry": "A1", "allowed_in": "Raman", "gruneisen_parameter": 1.4, "slope_cm-1_per_GPa": 3.5, "kinetic_energy_and_motion": "Te 100%"}, {"frequency_cm-1": 169, "symmetry": "B2", "allowed_in": "Raman and infrared", "gruneisen_parameter": 2.2, "slope_cm-1_per_GPa": 6.0, "kinetic_energy_and_motion": "Cu 81%, Te 19%; stretches Cu–Te"}, {"frequency_cm-1": 172, "symmetry": "E", "allowed_in": "Raman and infrared", "gruneisen_parameter": 2.2, "slope_cm-1_per_GPa": 6.1, "kinetic_energy_and_motion": "Cu 68%, Te 31%; stretches Cu–Te"}, {"frequency_cm-1": 187, "symmetry": "E", "allowed_in": "Raman and infrared", "gruneisen_parameter": 2.16, "slope_cm-1_per_GPa": 6.5, "kinetic_energy_and_motion": "Cu 60%, Te 40%; stretches Cu–Te"}, {"frequency_cm-1": 202, "symmetry": "B1", "allowed_in": "Raman", "gruneisen_parameter": 2.03, "slope_cm-1_per_GPa": 6.6, "kinetic_energy_and_motion": "Te 54%, Cu 46%; stretches Cu–Te"}, {"frequency_cm-1": 317, "symmetry": "B2", "allowed_in": "Raman and infrared", "gruneisen_parameter": 1.59, "slope_cm-1_per_GPa": 8.1, "kinetic_energy_and_motion": "Si 76%"}, {"frequency_cm-1": 319, "symmetry": "E", "allowed_in": "Raman and infrared", "gruneisen_parameter": 1.38, "slope_cm-1_per_GPa": 7.1, "kinetic_energy_and_motion": "Si 82%"}, {"frequency_cm-1": 392, "symmetry": "E", "allowed_in": "Raman and infrared", "gruneisen_parameter": 1.97, "slope_cm-1_per_GPa": 12.4, "kinetic_energy_and_motion": "Be 91%; stretches Be–Te"}, {"frequency_cm-1": 468, "symmetry": "B2", "allowed_in": "Raman and infrared", "gruneisen_parameter": 1.48, "slope_cm-1_per_GPa": 11.2, "kinetic_energy_and_motion": "Be 83%; stretches Be–Te"}], "bulk_modulus_GPa": 62, "percent_change_of_axes_for_1_percent_of_volume": {"a": 0.35, "c": 0.31}}, "ground_state": {"method": "r²SCAN+rVV10", "program": "dft", "energy_above_hull_meV_per_atom": 33, "magnetic_order": "none"}, "notes_on_the_results": {"notes": ["A separate calculation of its harmonic spectrum, by frozen waves, found no imaginary mode at its own wavevectors."]}, "run_times": {"this_property": ["r²SCAN+rVV10 relaxation in a fixed cell, 5 runs (8 atoms, 200 k-points): from 7 s (1 step) to 11 s (3 steps) on 16 vCPUs (AMD EPYC), summing to 46 s.", "r²SCAN+rVV10 finite-difference Γ-point phonons with their ground state, 3 runs (8 atoms, 200 k-points): 40 s to 1.8 min each on 16 vCPUs, summing to 3.2 min.", "Together these used 63 vCPU-minutes."]}}